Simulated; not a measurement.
{"formula": "TiNb3Ga2C2", "space_group": "P3m1", "property": "phonon-limited electrical resistivity", "method": {"name": "Harmonic phonons and their coupling to the electrons by linear response in r²SCAN, without spin–orbit coupling, and then the Boltzmann equation, whose result our own script scales to the converged plasma energy", "program": "dft", "known_error": "In our tests it gave 0.35 to 1.6 times the measured resistivities of 37 compounds, and typically 0.85 times."}, "notes": ["The mesh of phonons stands for a supercell 12 Å wide. The electrons' smearing of 0.4 eV, with which the phonons were calculated, can hide a weak charge-density wave. For the sums over the Fermi surface, the phonons and their coupling were interpolated onto a much denser mesh.", "The resistivity that is given without an axis is the inverse of the conductivity's mean over directions, the mean free path is a mean too, and the plasma energy a root mean square.", "In our tests on 20 superconductors, λ in r²SCAN was typically 1.5 times the value inferred from experiment."], "caution": "Some of these results are doubtful; see the notes after them.", "values": {"resistivity_300K_microohm_cm": 32, "resistivity_by_axis_300K_microohm_cm": {"a": 25, "c": 67}, "resistivity_rise_300K_percent_per_K": 0.4, "resistivity_77K_microohm_cm": 3.8, "resistivity_of_8nm_wire_along_best_of_three_axes_300K_microohm_cm": 38, "current_weighted_mean_free_path_300K_nm": 6.4, "drude_lifetime_300K_fs": 13, "electronic_thermal_conductivity_by_wiedemann_franz_300K_W_per_m_K": 23, "plasma_energy_eV": 3.5, "plasma_energy_by_axis_eV": {"a": 3.9, "c": 2.3}, "root_mean_square_fermi_speed_1e6_m_per_s": 0.43, "states_of_both_spins_at_fermi_level_per_eV_per_atom": 0.36, "electron_phonon_coupling_lambda": 0.34, "transport_electron_phonon_coupling": 0.37, "phonon_energy_below_which_half_of_the_transport_coupling_lies_meV": 23, "phonon_energy_below_which_half_of_the_resistivity_at_77K_lies_meV": 15}, "structure": {"cell": {"a": 3.109, "c": 13.576}, "sites": [["Ti", "1a", 0, 0, 0], ["Nb", "1a", 0, 0, 0.32], ["Nb", "1b", "1/3", "2/3", 0.5017], ["Nb", "1b", "1/3", "2/3", 0.8242], ["Ga", "1a", 0, 0, 0.6628], ["Ga", "1b", "1/3", "2/3", 0.1586], ["C", "1c", "2/3", "1/3", 0.4107], ["C", "1c", "2/3", "1/3", 0.918]], "relaxed_in": "r²SCAN", "starting_structure": "a calculated one from the Open Quantum Materials Database"}, "ground_state": {"method": "r²SCAN", "program": "dft", "energy_above_hull_meV_per_atom": 0, "magnetic_order": "none"}, "notes_on_the_results": {"notes": ["In μΩ cm, the resistivity is 1207 times the transport coupling, λ_tr, over the square of the plasma energy in eV, times 0.88 for how fully 300 K excites the phonons, and times 0.98 for the rest: the current favours the states that scatter least, and the bands change within kT of the Fermi level. The rise with temperature and the value at 77 K are by Ziman's formula, which at 77 K lay 10 to 80% above the full Boltzmann equation in our tests.", "The wire is a square one along a, the best of three directions at right angles, whose walls scatter every electron diffusely. Wires in other directions may differ: in our two tests on cubic metals, they gave up to 7% more in NiAl, and about twice as much in ReO₃.", "The mean free path isn't scaled to the converged plasma energy, and its convergence with the mesh for the Fermi surface wasn't checked. With an eighth of the points on the mesh for the Fermi surface, the resistivity comes out 1% lower, and changes by up to 2% along single directions, and the wire's differs by 1%. The full mesh's density of states is within 3% of the converged one. The phonons' own mesh wasn't refined. At q = (0, 0, 0.5) and q = (0.5, 0, 0.5) in the reciprocal axes of the cell that is given, where a distortion would double the primitive cell, the phonons are merely interpolated, so an instability there could be missed."]}, "run_times": {"this_property": ["r²SCAN single point, 2 runs (8 atoms): 10 s (144 k-points) and 25 s (972 k-points) on 4 vCPUs (Intel Xeon).", "r²SCAN relaxation, 2 runs (8 atoms, 3 steps): 5 s (432 k-points) and 14 s (972 k-points) on 16 vCPUs (Intel Xeon).", "r²SCAN DFPT electron–phonon coupling with its ground state, Boltzmann resistivity and Eliashberg equations (8 atoms, 432 k-points, 16-point q-mesh, 8,192-point fine k- and q-mesh): 21 min on 60 vCPUs (Intel Xeon).", "Together these used 21 vCPU-hours."]}}